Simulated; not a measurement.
{"formula": "K2Cd(CN)4", "space_group": "Fd-3m", "property": "the elastic constants, and the bulk, shear and Young's moduli", "method": {"name": "small strains, starting from the crystal as relaxed in revPBE", "program": "our DFT code", "run_in": "revPBE", "as_run": ["Our DFT code strained the relaxed crystal, in revPBE."], "in_general": "The cell is strained slightly along each independent direction, its atoms are relaxed, and the elastic constants are read from the stresses, in the ground state's own method and magnetic order. The moduli are Hill's means for a dense polycrystal at 0 K. They say how a perfect crystal gives at first, and nothing of when it yields or breaks. Our DFT code, VASP or ABINIT gives the forces and stresses, and our own scripts fit the constants to them. Outside our DFT code they also relax the atoms, and they correct VASP's stress for its cutoff."}, "notes": ["Our DFT code strained the relaxed crystal, in revPBE."], "values": {"bulk_modulus_in_GPa": 12, "shear_modulus_in_GPa": 4, "Young's_modulus_in_GPa": 10}, "structure": {"origin_choice": 2, "cell": {"a": 13.356}, "sites": [["K", "16c", 0, 0, 0], ["Cd", "8b", 0.375, 0.375, 0.375], ["C", "32e", 0.2779, 0.2779, 0.2779], ["N", "32e", 0.2272, 0.2272, 0.2272]], "relaxed_in": "revPBE", "starting_structure": "a calculated one from the Materials Project"}, "notes_on_the_results": {"notes": ["Elastic constants in GPa (atoms relaxed under strains of about 1%): C₁₁ = 17.2, C₁₂ = 9.3, C₄₄ = 3.3.", "A polycrystal, by Hill's mean: bulk modulus 12.0 GPa, shear modulus 3.6 GPa, Young's modulus 9.7 GPa, Poisson's ratio 0.36."]}, "run_times": {"this_calculation": ["Our DFT code, revPBE relaxation in a fixed cell for the elastic constants, 2 runs (22 atoms, 3×3×3 k-mesh, 4 steps): 9 to 13 s each on 16 vCPUs.", "Our DFT code, revPBE relaxation in a fixed cell for the elastic constants (22 atoms, 3×3×3 k-mesh, 2 steps): 10 s on 4 vCPUs (Intel Xeon).", "Together these used 6.5 vCPU-minutes."]}}